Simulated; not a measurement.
{"material": "amorphous Hf₄₉Al₂₄Si₁₅Sc₁₂ oxynitride with 28% N", "family": "amorphous high-κ oxides", "design": {"base": "Hf", "second": "Si", "second_percent": 15, "third": "Al", "third_percent": 24, "fourth": "Sc", "fourth_percent": 12, "nitrogen": 28}, "nominal_atomic_percent": {"Al": 9.24, "Hf": 18.87, "N": 17.22, "O": 44.27, "Sc": 4.62, "Si": 5.78}, "method": "One cell of this glass, which learned potentials quenched from the melt and DFT then relaxed. One cell's values scatter about the glass's. Springs kept the hot anions from pairing. So fast a quench leaves more disorder than a real glass has, and the composition may really crystallise or unmix. VASP then calculated the cells in r²SCAN+rVV10 at one k-point, without spin. A cell counts as relaxed if no force is over 0.15 eV/Å. A learned potential proposes how the ions follow a strain or a field, and directions in which it slides are pinned. That can leave one cell's modulus a fifth too high. The moduli are Voigt's averages, an upper bound. Neighbours are counted within 1.32 times the cation's usual distance to its three nearest anions, and their means are over the cations. The mean bond length averages each kind of bond's median. The formation energy is from the elements' crystals and molecules, whose runs had their own cutoff and k-meshes, with no correction. The electrons' responses are plain r²SCAN's. The spectrum is of independent electrons on a finer mesh, with the empty bands raised by HSE06's shift. Tauc's line is fitted where α is 30,000 to 200,000 per cm, and no gap is given where it ends well below the cells' lowest transitions. The index is at 633 nm, from ε∞ in a finite field, with that spectrum's dispersion.", "check_against_measurements": {"summary": "Against measurements on dense films and bulk glasses of oxides and oxynitrides, this method's mean error, and its root-mean-square error in a change, were: density 1% low and 5% (45 cases); Young's modulus 18% low and 21% (29 cases); index 1% high and 3% (34 cases); dielectric constant κ 3% low and 37% (76 cases); Tauc gap 13% low and 23% (31 cases, and 1 with no value). Over amorphous materials of all sorts, they were 1% high and 2% for 50 bond lengths, and 1% high and 13% for 53 coordination numbers. No formation energy or thermal conductivity was compared.", "properties": {"density": {"bar": "met", "least_change_taken_as_resolved": "12%"}, "Young's modulus": {"bar": "missed, with an error in a change of 21% (23% among films), against a bar of 11% and 64% for predicting no change", "least_change_taken_as_resolved": "26%"}, "refractive index": {"bar": "missed, with an error in a change of 4.1% among films, against a bar of 3.5% and 19% for predicting no change", "least_change_taken_as_resolved": "7%"}, "dielectric constant κ": {"bar": "missed, with an error in a change of 37% (45% among films), against a bar of 15% and 90% for predicting no change", "least_change_taken_as_resolved": "57%"}, "Tauc gap": {"bar": "missed, with an error in a change of 23%, against a bar of 9% and 39% for predicting no change", "least_change_taken_as_resolved": "26%"}, "mean bond length": {"bar": "missed, with an error in a change of 2.7% among films, against a bar of 2% and 22% for predicting no change", "least_change_taken_as_resolved": "4%"}, "mean coordination number": {"bar": "missed, with an error in a change of 13% (15% among films), against a bar of 10% and 69% for predicting no change", "least_change_taken_as_resolved": "17%"}}}, "atoms_in_the_cell": {"Al": 10, "Hf": 19, "N": 17, "O": 45, "Sc": 5, "Si": 5}, "density_g_per_cm3": 6.834, "youngs_modulus_gpa": 171.499, "mean_coordination": 5.256, "mean_bond_length_angstrom": 2.024, "formation_energy_ev_per_atom": -2.946, "static_dielectric_constant": 14.379, "refractive_index": 2.112, "tauc_gap_ev": 4.065, "bulk_modulus_gpa": 140.524, "shear_modulus_gpa": 66.135, "electronic_dielectric_constant": 4.295, "hse06_gap_between_levels_at_gamma_ev": 3.826, "failures": [], "structure_from_the_learned_potential": {"cubic_cell_side_angstrom": 10.672, "positions_angstrom": {"Al": [[10.314, 10.618, 2.014], [0.8, 2.491, 3.8], [6.962, 2.883, 9.82], [3.595, 5.999, 3.55], [5.903, 5.596, 8.812], [9.561, 5.324, 10.567], [4.817, 4.765, 6.105], [0.831, 1.903, 7.08], [5.601, 7.816, 6.886], [6.1, 2.309, 2.229]], "Hf": [[5.691, 10.288, 4.672], [3.57, 3.396, 8.555], [10.528, 8.523, 4.162], [6.536, 0.159, 7.559], [9.026, 0.752, 5.026], [9.052, 0.507, 9.729], [0.698, 3.26, 9.935], [3.28, 10.099, 7.783], [4.944, 0.807, 10.307], [2.952, 9.349, 2.324], [8.329, 3.211, 7.223], [9.603, 5.407, 4.365], [1.69, 0.449, 10.377], [2.944, 3.419, 1.582], [3.279, 6.184, 0.084], [7.752, 7.725, 9.945], [6.405, 5.064, 1.548], [3.233, 1.64, 5.229], [7.443, 9.868, 1.935]], "N": [[2.56, 4.275, 10.279], [3.538, 10.196, 4.253], [1.314, 3.521, 7.88], [6.595, 7.293, 8.372], [1.423, 2.082, 0.816], [5.065, 2.748, 9.826], [3.764, 8.335, 6.593], [5.325, 6.266, 2.848], [5.971, 8.842, 3.244], [4.346, 5.25, 7.886], [9.561, 4.539, 6.347], [7.272, 1.65, 6.121], [10.188, 1.243, 3.412], [2.464, 5.463, 2.087], [6.684, 9.189, 6.21], [0.255, 6.677, 3.402], [4.924, 3.657, 2.012]], "O": [[8.75, 2.524, 9.133], [3.373, 10.657, 0.859], [2.311, 6.944, 9.23], [0.022, 10.019, 0.235], [3.167, 1.161, 9.091], [4.019, 3.031, 6.474], [2.532, 2.401, 3.334], [7.937, 5.493, 3.203], [3.167, 7.739, 3.761], [10.421, 3.854, 3.381], [0.888, 6.166, 6.885], [8.443, 10.191, 8.036], [7.291, 3.168, 0.952], [5.816, 6.451, 5.78], [8.901, 0.898, 1.168], [9.242, 9.257, 2.636], [7.007, 4.201, 8.529], [4.228, 8.084, 1.123], [1.343, 2.462, 5.434], [7.409, 2.736, 3.487], [5.98, 0.698, 1.483], [0.018, 6.414, 0.65], [1.825, 7.808, 1.177], [3.451, 5.41, 5.175], [7.455, 0.187, 3.804], [7.927, 5.814, 0.042], [6.867, 7.826, 1.198], [9.942, 3.812, 0.627], [6.368, 4.011, 5.572], [1.422, 8.697, 5.406], [1.856, 9.459, 9.027], [4.742, 0.417, 6.468], [1.053, 9.72, 2.793], [9.613, 9.669, 5.636], [10.262, 5.009, 8.993], [5.25, 1.769, 4.2], [2.1, 0.632, 6.729], [0.334, 1.293, 9.018], [8.865, 7.29, 5.108], [9.522, 7.841, 8.988], [9.783, 1.761, 6.641], [7.927, 9.625, 10.605], [5.3, 5.754, 10.551], [5.077, 10.027, 8.836], [6.922, 1.047, 9.48]], "Sc": [[0.685, 8.057, 9.928], [6.895, 7.0, 4.279], [9.128, 2.732, 2.129], [2.762, 6.505, 7.207], [8.608, 8.448, 6.938]], "Si": [[1.062, 6.514, 1.951], [2.996, 8.76, 5.081], [0.214, 4.817, 7.441], [5.48, 7.749, 2.066], [6.527, 2.574, 4.888]]}}, "structure_relaxed_by_dft": {"cubic_cell_side_angstrom": 10.659, "positions_angstrom": {"Al": [[10.309, 10.614, 1.997], [0.796, 2.475, 3.795], [6.986, 2.88, 9.819], [3.591, 5.988, 3.539], [5.901, 5.595, 8.824], [9.537, 5.34, 10.527], [4.82, 4.769, 6.11], [0.818, 1.901, 7.082], [5.602, 7.799, 6.882], [6.07, 2.293, 2.267]], "Hf": [[5.693, 10.281, 4.675], [3.571, 3.377, 8.548], [10.52, 8.53, 4.132], [6.536, 0.144, 7.565], [9.009, 0.747, 5.032], [9.05, 0.503, 9.714], [0.658, 3.255, 9.916], [3.29, 10.094, 7.77], [4.945, 0.812, 10.304], [2.956, 9.337, 2.315], [8.308, 3.216, 7.219], [9.598, 5.401, 4.341], [1.688, 0.443, 10.359], [2.923, 3.41, 1.589], [3.277, 6.158, 0.066], [7.734, 7.729, 9.938], [6.421, 5.049, 1.555], [3.223, 1.642, 5.22], [7.433, 9.856, 1.934]], "N": [[2.563, 4.242, 10.275], [3.531, 10.186, 4.264], [1.307, 3.535, 7.862], [6.569, 7.299, 8.379], [1.339, 2.068, 0.829], [5.089, 2.74, 9.785], [3.776, 8.321, 6.582], [5.323, 6.246, 2.848], [5.96, 8.83, 3.254], [4.344, 5.249, 7.893], [9.538, 4.523, 6.312], [7.242, 1.629, 6.123], [10.168, 1.226, 3.421], [2.466, 5.463, 2.069], [6.692, 9.164, 6.207], [0.257, 6.677, 3.385], [4.898, 3.649, 2.017]], "O": [[8.768, 2.525, 9.139], [3.365, 0.006, 0.867], [2.294, 6.916, 9.202], [0.016, 9.995, 0.222], [3.164, 1.177, 9.091], [4.026, 3.037, 6.458], [2.531, 2.37, 3.331], [7.933, 5.474, 3.173], [3.181, 7.731, 3.749], [10.416, 3.843, 3.367], [0.848, 6.177, 6.858], [8.455, 10.177, 8.019], [7.273, 3.161, 0.966], [5.811, 6.433, 5.782], [8.901, 0.902, 1.157], [9.231, 9.252, 2.621], [7.024, 4.216, 8.554], [4.218, 8.067, 1.124], [1.332, 2.454, 5.43], [7.407, 2.737, 3.5], [5.982, 0.701, 1.486], [0.035, 6.403, 0.621], [1.823, 7.813, 1.165], [3.445, 5.406, 5.176], [7.444, 0.194, 3.797], [7.908, 5.828, 0.061], [6.846, 7.844, 1.193], [9.905, 3.839, 0.621], [6.384, 4.005, 5.603], [1.424, 8.66, 5.399], [1.878, 9.444, 9.02], [4.745, 0.424, 6.473], [1.055, 9.71, 2.772], [9.617, 9.65, 5.619], [10.21, 4.999, 8.953], [5.243, 1.776, 4.183], [2.104, 0.651, 6.74], [0.349, 1.287, 8.981], [8.862, 7.269, 5.092], [9.507, 7.827, 8.97], [9.755, 1.766, 6.639], [7.898, 9.628, 10.581], [5.289, 5.735, 10.55], [5.07, 10.022, 8.841], [6.937, 1.053, 9.461]], "Sc": [[0.691, 8.047, 9.911], [6.896, 6.981, 4.282], [9.117, 2.736, 2.115], [2.735, 6.482, 7.175], [8.631, 8.429, 6.929]], "Si": [[1.063, 6.51, 1.936], [3.0, 8.742, 5.076], [0.196, 4.812, 7.41], [5.469, 7.734, 2.077], [6.517, 2.57, 4.898]]}}, "run_times": ["melt and quench on the learned potential PET-MAD-S 1.6 (with VASP's single points, to correct its pressure), 6 runs (99 to 104 atoms): 7,263 to 8,139 s each on 4 vCPUs (AMD EPYC).", "r²SCAN+rVV10 relaxation in VASP, 6 runs (99 to 104 atoms): 390 to 2,271 s each on 16 vCPUs (AMD EPYC, Intel Xeon).", "r²SCAN response to a field in VASP, 4 runs (99 to 101 atoms): 1,252 to 2,472 s each on 16 vCPUs (AMD EPYC, Intel Xeon).", "r²SCAN+rVV10 force constants in VASP, 4 runs (99 to 101 atoms): 479 to 1,151 s each on 16 vCPUs (AMD EPYC).", "r²SCAN+rVV10 elastic constants in VASP, 6 runs (99 to 104 atoms): 941 to 1,396 s each on 16 vCPUs (AMD EPYC, Intel Xeon).", "HSE06 levels in VASP, 4 runs (99 to 101 atoms): 167 to 349 s each on 16 vCPUs (AMD EPYC).", "r²SCAN optical spectrum in VASP, 4 runs (99 to 101 atoms): 553 to 925 s each on 16 vCPUs (AMD EPYC, Intel Xeon)."]}